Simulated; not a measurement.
{"formula": "K2PmPuO6", "space_group": "Fm-3m", "property": "relaxed structure and formation energy", "method": {"name": "r²SCAN", "program": "our DFT code", "known_error": "On compounds of Pa to Cm in our tests, with or without rVV10, it missed over 50 measured formation enthalpies by 0.07 to 0.08 eV per atom and 147 volumes by 2.2% on average."}, "notes": ["A learned potential took the relaxation's first steps, and DFT finished it. No distortion of lower symmetry was looked for, except any that an order of spins or orbitals brings, so the crystal may be unstable against one.", "The values with spin–orbit coupling rest on a further run, with no atom moved and the spins started along c. All the others leave it out.", "The hull is built from a list of measured and predicted phases of these elements, in the same method. Most of those were relaxed by a learned potential and then loosely by DFT, which in a few left the potential's cell as it was.", "The density takes Pm's mass number as 145.", "The density takes Pu's mass number as 244.", "The formation energy is relative to bcc K, double hcp Pm, distorted δ-Pu (not its usual form, antiferromagnetic in r²SCAN, unlike the real metal) and O₂ molecules.", "Our list of phases has no other structure of this formula, so none was compared.", "Pm is calculated as trivalent, with its 4f electrons held in the core, so their moment and levels are left out. Its PAW file is pslibrary's, regenerated with an added f projector that was set by agreement with VASP.", "Holding 4f in the core leaves false steps in formation energy from one lanthanide to the next. In our tests against measurement, and relative to La₂O₃, the sesquioxides in plain r²SCAN are bound too weakly by 0.4 eV for each Pr, 0.25 for Nd and 0.1 for Sm, and too strongly by up to 0.1 for Tb to Er and 0.2 for Tm. Gd's and Lu's, with 4f in the valence, are 0.15 and 0.2 too weak on that scale. The steps are smaller in alloys. The energy above the hull mostly cancels these steps. A frozen 4f shell overstates the lanthanides' contraction. In our r²SCAN tests against measured cells, insulators' volumes were typically 2% too large with Pr or Nd and 1 to 2% too small with Dy to Tm, against 0.5% too large with Y, La or Lu.", "A partly filled 5f shell has several states in r²SCAN, and a calculation can end in one that is up to 0.1 eV per atom above the lowest, with another gap and another ranking of the magnetic orders.", "The moments on plutonium are the spins alone, without the orbital moment, which opposes the spin and is usually as large or larger. The real moments on plutonium, and their order, may be quite different, or they may vanish.", "Its gap is called direct or indirect in the zone of the magnetic cell, which is twice as large as the crystal's primitive cell and folds its bands. r²SCAN puts the filled 5f levels of plutonium too high and the empty ones too low, so the real gap may be much wider than r²SCAN's, as it was by 1.5 to 2 eV in our tests of three dioxides.", "The formation energy isn't corrected for spin–orbit coupling.", "With spin–orbit coupling a gap in r²SCAN is usually too narrow, so it needn't be nearer the real one than the gap without.", "Its values with spin–orbit coupling are our DFT code's without it, plus the changes that VASP finds in r²SCAN, since our DFT code can't add it with our PAW files that hold 4f electrons in the core.", "r²SCAN can choose the wrong magnetic order, or give one to a crystal that really has none."], "values": {"formation_energy_eV_per_atom": -2.685, "energy_above_hull_meV_per_atom": 0, "band_gap_eV": 2.18, "gap_is_direct": false, "least_direct_gap_eV": 2.22, "density_g_per_cm3": 5.81, "volume_Å3_per_atom": 16.11, "magnetic_order_without_4f_moments": "antiferromagnetic", "kind_of_order_is_decided_in_this_method": true, "net_moment_without_4f_moments_μB_per_formula_unit": 0.0, "band_gap_with_spin_orbit_eV": 1.67, "dimensions_of_bonding": 3, "is_polar": false, "nearest_neighbours_Å": {"Pu–O": 2.0, "Pm–O": 2.32, "K–O": 3.06}, "neighbours": {"K": "12 O at 3.06 Å [KO₁₂ cuboctahedron]", "Pm": "6 O at 2.32 Å [PmO₆ octahedron]", "Pu": "6 O at 2.00 Å [PuO₆ octahedron]", "O": "1 Pu at 2.00 Å, 1 Pm at 2.32 Å and 4 K at 3.06 Å"}, "shortest_distances_of_other_pairs_Å": {"K–Pm": 3.74, "K–Pu": 3.74}, "lowest_mixture_of_other_formulas": [{"formula": "K2PuO4", "space_group": "I4/mmm", "share_of_atoms": 0.7, "formation_energy_eV_per_atom": -2.475, "structure_is_from": "the Materials Project"}, {"formula": "Pm2O2(O2)", "space_group": "C2/m", "share_of_atoms": 0.3, "formation_energy_eV_per_atom": -3.118, "structure_is_by_analogy": true}], "energy_above_that_mixture_meV_per_atom": -17}, "structure": {"cell": {"a": 8.637}, "sites": [["K", "8c", 0.25, 0.25, 0.25], ["Pm", "4a", 0, 0, 0], ["Pu", "4b", 0.5, 0.5, 0.5], ["O", "24e", 0.2684, 0, 0]], "relaxed_in": "r²SCAN", "before_relaxation": {"source": "a calculated one from the Alexandria database", "space_group": "Fm-3m", "cell": {"a": 8.712}, "sites": [["K", "8c", 0.25, 0.25, 0.25], ["Pm", "4a", 0, 0, 0], ["Pu", "4b", 0.5, 0.5, 0.5], ["O", "24e", 0.268, 0, 0]]}}, "notes_on_the_results": {"notes": ["Through its 6 O, Pm shares corners with 6 Pu. Through its 6 O, Pu shares corners with 6 Pm. That count leaves out K.", "Promethium and plutonium have no stable isotopes, so this crystal is radioactive.", "In VASP's r²SCAN, the gap with spin–orbit coupling is 1.69 eV, against 2.20 eV without it. Its band edges weren't searched for again with spin–orbit coupling, so its gap with that may be too wide."]}, "run_times": {"relaxation_and_ground_state": ["The learned potential PET-OMat, first guess at the structure, which DFT may not use (10 atoms): 9 s on 4 vCPUs (AMD EPYC).", "Our DFT code, r²SCAN single point, 7 runs: from 2 s (10 atoms, 4×4×4 k-mesh, light settings) to 15 s (20 atoms, 32 k-points, spin-polarised, light settings) on 4 vCPUs (AMD EPYC), summing to 61 s.", "Our DFT code, r²SCAN single point, 3 runs (20 atoms, spin-polarised): from 15 s (32 k-points, light settings) to 29 s (108 k-points) on 16 vCPUs, summing to 64 s.", "Our DFT code, r²SCAN relaxation (10 atoms, 4×4×4 k-mesh, spin-polarised, 4 steps): 14 s on 4 vCPUs (AMD EPYC).", "Our DFT code, r²SCAN single point with band energies, 3 runs (20 atoms, 108 k-points, spin-polarised): from 14 s (bands at 40 k-points) to 16 s (bands at 54 k-points) on 16 vCPUs (AMD EPYC), summing to 45 s."]}}